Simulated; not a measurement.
{"formula": "Ca3(BH4)3(BO3)", "space_group": "Cmc2_1", "property": "Raman spectrum", "method": {"name": "harmonic modes at Γ, from force constants, Born charges and Raman tensors by perturbation theory in r²SCAN, with Placzek's formula for a powder's areas at 532 nm and 300 K, off resonance", "program": "The DFT code, with our own scripts for the modes, their symmetries and their areas", "known_error": "In our tests on 40 insulators, half of 110 measured Raman lines were met within 1.4%, and nine in ten within 7%; the line of largest area was the one that is measured strongest in 8 of 10 crystals (whose spectra we took from memory), and no efficiency was set against a measured one."}, "notes": ["Strongest means of largest area. Widths aren't calculated, and a narrow line may stand taller.", "Only a few kinds of bond are examined in naming a mode's motion, so it may also stretch others.", "Polar modes are given at their transverse frequencies, with only the Raman area that is scattered within about 15 cm⁻¹ of those. Their longitudinal and oblique waves scatter at other frequencies, and are left out of the lines, the total and the shares.", "Stability away from Γ wasn't calculated.", "The remaining notes are on the crystal's structure and ground state.", "The gap in r²SCAN is typically 20 to 30% too narrow, by our tests."], "structure": {"cell": {"a": 8.937, "b": 7.999, "c": 11.748}, "sites": [["Ca", "4a", 0, 0.0793, 0], ["Ca", "8b", 0.2318, 0.2217, 0.2684], ["H", "4a", 0, 0.3508, 0.7928], ["H", "4a", 0, 0.4105, 0.3339], ["H", "8b", 0.1088, 0.4879, 0.1932], ["H", "8b", 0.1245, 0.2405, 0.4523], ["H", "8b", 0.1623, 0.3356, 0.979], ["H", "8b", 0.1799, 0.1238, 0.5945], ["H", "8b", 0.2442, 0.3575, 0.5643], ["B", "4a", 0, -0.001, 0.7758], ["B", "4a", 0, 0.4931, 0.754], ["B", "8b", 0.2235, 0.2213, 0.5216], ["O", "4a", 0, 0.1233, 0.1932], ["O", "8b", 0.1329, 0.0485, 0.8241]], "relaxed_in": "r²SCAN", "starting_structure": "a calculated one from the Materials Project"}, "values": {"lines_allowed_by_symmetry": 129, "strongest_line_cm-1": 2374, "strongest_line_percent_of_area": 37, "strongest_line_efficiency_1e-9_per_cm_per_sr": 200, "total_efficiency_1e-9_per_cm_per_sr": 540, "lines": [{"frequency_cm-1": 70, "symmetry": "A2", "area_percent_of_strongest": "<1", "kinetic_energy_and_motion": "Ca 64%, O 21%"}, {"frequency_cm-1": 71, "symmetry": "A1", "area_percent_of_strongest": "<1", "kinetic_energy_and_motion": "Ca 65%, O 21%"}, {"frequency_cm-1": 95, "symmetry": "A1", "area_percent_of_strongest": "<1", "kinetic_energy_and_motion": "Ca 88%"}, {"frequency_cm-1": 98, "symmetry": "B2", "area_percent_of_strongest": "<1", "kinetic_energy_and_motion": "Ca 91%"}, {"frequency_cm-1": 117, "symmetry": "A2", "area_percent_of_strongest": "<1", "kinetic_energy_and_motion": "Ca 74%"}, {"frequency_cm-1": 130, "symmetry": "B1", "area_percent_of_strongest": "<1", "kinetic_energy_and_motion": "Ca 91%"}, {"frequency_cm-1": 132, "symmetry": "A2", "area_percent_of_strongest": "<1", "kinetic_energy_and_motion": "Ca 85%"}, {"frequency_cm-1": 143, "symmetry": "A1", "area_percent_of_strongest": "<1", "kinetic_energy_and_motion": "Ca 39%, B 32%, H 17%"}, {"frequency_cm-1": 151, "symmetry": "B2", "area_percent_of_strongest": "<1", "kinetic_energy_and_motion": "Ca 62%, B 21%"}, {"frequency_cm-1": 153, "symmetry": "B1", "area_percent_of_strongest": "<1", "kinetic_energy_and_motion": "Ca 62%, B 23%"}, {"frequency_cm-1": 154, "symmetry": "B2", "area_percent_of_strongest": "<1", "kinetic_energy_and_motion": "Ca 69%, O 19%"}, {"frequency_cm-1": 163, "symmetry": "A1", "area_percent_of_strongest": "<1", "kinetic_energy_and_motion": "Ca 37%, B 37%"}, {"frequency_cm-1": 166, "symmetry": "B2", "area_percent_of_strongest": "<1", "kinetic_energy_and_motion": "B 57%, H 23%, Ca 17%; shifts BH₄ groups"}, {"frequency_cm-1": 168, "symmetry": "A2", "area_percent_of_strongest": "<1", "kinetic_energy_and_motion": "Ca 66%, O 15%"}, {"frequency_cm-1": 169, "symmetry": "B1", "area_percent_of_strongest": "<1", "kinetic_energy_and_motion": "Ca 40%, B 30%, H 19%"}, {"frequency_cm-1": 176, "symmetry": "A1", "area_percent_of_strongest": 1, "kinetic_energy_and_motion": "B 56%, H 22%, Ca 17%; shifts BH₄ groups"}, {"frequency_cm-1": 188, "symmetry": "A1", "area_percent_of_strongest": "<1", "kinetic_energy_and_motion": "Ca 70%"}, {"frequency_cm-1": 191, "symmetry": "B1", "area_percent_of_strongest": "<1", "kinetic_energy_and_motion": "Ca 73%"}, {"frequency_cm-1": 200, "symmetry": "B2", "area_percent_of_strongest": "<1", "kinetic_energy_and_motion": "B 36%, O 26%, Ca 21%"}, {"frequency_cm-1": 202, "symmetry": "A2", "area_percent_of_strongest": "<1", "kinetic_energy_and_motion": "B 53%, H 28%, Ca 17%; shifts BH₄ groups"}, {"frequency_cm-1": 208, "symmetry": "B1", "area_percent_of_strongest": "<1", "kinetic_energy_and_motion": "O 44%, B 35%, H 17%"}, {"frequency_cm-1": 212, "symmetry": "B2", "area_percent_of_strongest": "<1", "kinetic_energy_and_motion": "Ca 37%, B 29%, O 18%"}, {"frequency_cm-1": 212, "symmetry": "A2", "area_percent_of_strongest": "<1", "kinetic_energy_and_motion": "B 45%, O 21%, H 19%; shifts BH₄ groups"}, {"frequency_cm-1": 222, "symmetry": "A2", "area_percent_of_strongest": "<1", "kinetic_energy_and_motion": "O 39%, H 28%, B 24%"}, {"frequency_cm-1": 224, "symmetry": "B1", "area_percent_of_strongest": "<1", "kinetic_energy_and_motion": "O 41%, B 32%"}, {"frequency_cm-1": 232, "symmetry": "B2", "area_percent_of_strongest": "<1", "kinetic_energy_and_motion": "B 58%, H 24%, Ca 16%; shifts BH₄ groups"}, {"frequency_cm-1": 236, "symmetry": "A1", "area_percent_of_strongest": 1, "kinetic_energy_and_motion": "B 62%, H 21%; shifts BH₄ groups"}, {"frequency_cm-1": 255, "symmetry": "A1", "area_percent_of_strongest": "<1", "kinetic_energy_and_motion": "B 61%, H 22%; shifts BH₄ groups"}, {"frequency_cm-1": 256, "symmetry": "A2", "area_percent_of_strongest": "<1", "kinetic_energy_and_motion": "B 42%, H 32%, O 24%"}, {"frequency_cm-1": 256, "symmetry": "B2", "area_percent_of_strongest": "<1", "kinetic_energy_and_motion": "B 44%, H 31%; shifts BH₄ groups"}, {"frequency_cm-1": 263, "symmetry": "B1", "area_percent_of_strongest": "<1", "kinetic_energy_and_motion": "B 49%, H 24%, O 17%; shifts BH₄ groups"}, {"frequency_cm-1": 264, "symmetry": "A2", "area_percent_of_strongest": "<1", "kinetic_energy_and_motion": "B 51%, H 21%, O 21%; shifts BH₄ groups"}, {"frequency_cm-1": 269, "symmetry": "B1", "area_percent_of_strongest": "<1", "kinetic_energy_and_motion": "B 37%, O 31%, H 26%"}, {"frequency_cm-1": 270, "symmetry": "B2", "area_percent_of_strongest": "<1", "kinetic_energy_and_motion": "B 50%, H 24%, Ca 23%; shifts BH₄ groups"}, {"frequency_cm-1": 278, "symmetry": "A1", "area_percent_of_strongest": "<1", "kinetic_energy_and_motion": "B 60%, H 29%; shifts BH₄ groups"}, {"frequency_cm-1": 286, "symmetry": "A1", "area_percent_of_strongest": 2, "kinetic_energy_and_motion": "O 45%, H 21%, Ca 19%"}, {"frequency_cm-1": 288, "symmetry": "A2", "area_percent_of_strongest": 1, "kinetic_energy_and_motion": "O 53%, Ca 27%"}, {"frequency_cm-1": 299, "symmetry": "A1", "area_percent_of_strongest": "<1", "kinetic_energy_and_motion": "Ca 32%, H 30%, O 25%"}, {"frequency_cm-1": 299, "symmetry": "B2", "area_percent_of_strongest": "<1", "kinetic_energy_and_motion": "O 43%, Ca 28%, B 17%"}, {"frequency_cm-1": 303, "symmetry": "B1", "area_percent_of_strongest": "<1", "kinetic_energy_and_motion": "B 46%, O 28%, H 16%"}, {"frequency_cm-1": 309, "symmetry": "B2", "area_percent_of_strongest": "<1", "kinetic_energy_and_motion": "H 47%, B 25%"}, {"frequency_cm-1": 317, "symmetry": "A1", "area_percent_of_strongest": "<1", "kinetic_energy_and_motion": "H 40%, O 27%, Ca 26%"}, {"frequency_cm-1": 325, "symmetry": "A2", "area_percent_of_strongest": "<1", "kinetic_energy_and_motion": "O 38%, B 21%, H 21%"}, {"frequency_cm-1": 333, "symmetry": "B1", "area_percent_of_strongest": "<1", "kinetic_energy_and_motion": "O 43%, Ca 26%, H 23%"}, {"frequency_cm-1": 335, "symmetry": "B2", "area_percent_of_strongest": "<1", "kinetic_energy_and_motion": "O 32%, Ca 29%, H 22%"}, {"frequency_cm-1": 336, "symmetry": "A1", "area_percent_of_strongest": "<1", "kinetic_energy_and_motion": "O 54%, H 27%, Ca 16%"}, {"frequency_cm-1": 351, "symmetry": "A2", "area_percent_of_strongest": "<1", "kinetic_energy_and_motion": "H 67%, O 18%; turns BH₄ groups"}, {"frequency_cm-1": 351, "symmetry": "B1", "area_percent_of_strongest": "<1", "kinetic_energy_and_motion": "H 75%, O 19%; turns BH₄ groups"}, {"frequency_cm-1": 359, "symmetry": "B2", "area_percent_of_strongest": "<1", "kinetic_energy_and_motion": "O 32%, H 27%, Ca 22%"}, {"frequency_cm-1": 368, "symmetry": "B2", "area_percent_of_strongest": "<1", "kinetic_energy_and_motion": "H 75%, O 19%; turns BH₄ groups"}, {"frequency_cm-1": 371, "symmetry": "A1", "area_percent_of_strongest": "<1", "kinetic_energy_and_motion": "H 76%; turns BH₄ groups"}, {"frequency_cm-1": 374, "symmetry": "B1", "area_percent_of_strongest": "<1", "kinetic_energy_and_motion": "H 73%, B 16%; turns BH₄ groups"}, {"frequency_cm-1": 386, "symmetry": "A2", "area_percent_of_strongest": "<1", "kinetic_energy_and_motion": "H 81%; turns BH₄ groups"}, {"frequency_cm-1": 412, "symmetry": "B1", "area_percent_of_strongest": "<1", "kinetic_energy_and_motion": "H 88%; turns BH₄ groups"}, {"frequency_cm-1": 414, "symmetry": "A2", "area_percent_of_strongest": 2, "kinetic_energy_and_motion": "H 84%; turns BH₄ groups"}, {"frequency_cm-1": 418, "symmetry": "A1", "area_percent_of_strongest": "<1", "kinetic_energy_and_motion": "H 89%; turns BH₄ groups"}, {"frequency_cm-1": 420, "symmetry": "B2", "area_percent_of_strongest": "<1", "kinetic_energy_and_motion": "H 86%; turns BH₄ groups"}, {"frequency_cm-1": 463, "symmetry": "B1", "area_percent_of_strongest": "<1", "kinetic_energy_and_motion": "H 98%; turns BH₄ groups"}, {"frequency_cm-1": 463, "symmetry": "A2", "area_percent_of_strongest": "<1", "kinetic_energy_and_motion": "H 96%; turns BH₄ groups"}, {"frequency_cm-1": 489, "symmetry": "B1", "area_percent_of_strongest": "<1", "kinetic_energy_and_motion": "H 96%; turns BH₄ groups"}, {"frequency_cm-1": 489, "symmetry": "A2", "area_percent_of_strongest": "<1", "kinetic_energy_and_motion": "H 98%; turns BH₄ groups"}, {"frequency_cm-1": 499, "symmetry": "A1", "area_percent_of_strongest": "<1", "kinetic_energy_and_motion": "H 96%; turns BH₄ groups"}, {"frequency_cm-1": 500, "symmetry": "B2", "area_percent_of_strongest": "<1", "kinetic_energy_and_motion": "H 96%; turns BH₄ groups"}, {"frequency_cm-1": 608, "symmetry": "B2", "area_percent_of_strongest": "<1", "kinetic_energy_and_motion": "O 92%; bends BO₃ groups"}, {"frequency_cm-1": 612, "symmetry": "A1", "area_percent_of_strongest": "<1", "kinetic_energy_and_motion": "O 91%; bends BO₃ groups"}, {"frequency_cm-1": 613, "symmetry": "A2", "area_percent_of_strongest": "<1", "kinetic_energy_and_motion": "O 91%; bends BO₃ groups"}, {"frequency_cm-1": 614, "symmetry": "B1", "area_percent_of_strongest": "<1", "kinetic_energy_and_motion": "O 91%; bends BO₃ groups"}, {"frequency_cm-1": 767, "symmetry": "A1", "area_percent_of_strongest": "<1", "kinetic_energy_and_motion": "B 79%, O 20%; bends BO₃ groups"}, {"frequency_cm-1": 773, "symmetry": "B2", "area_percent_of_strongest": "<1", "kinetic_energy_and_motion": "B 77%, O 22%; bends BO₃ groups"}, {"frequency_cm-1": 930, "symmetry": "A1", "area_percent_of_strongest": 5, "kinetic_energy_and_motion": "O 99%; stretches B–O symmetrically"}, {"frequency_cm-1": 932, "symmetry": "B2", "area_percent_of_strongest": "<1", "kinetic_energy_and_motion": "O 99%; stretches B–O symmetrically"}, {"frequency_cm-1": 1084, "symmetry": "A1", "area_percent_of_strongest": "<1", "kinetic_energy_and_motion": "H 85%; bends BH₄ groups"}, {"frequency_cm-1": 1084, "symmetry": "B2", "area_percent_of_strongest": "<1", "kinetic_energy_and_motion": "H 86%; bends BH₄ groups"}, {"frequency_cm-1": 1084, "symmetry": "A2", "area_percent_of_strongest": "<1", "kinetic_energy_and_motion": "H 86%; bends BH₄ groups"}, {"frequency_cm-1": 1084, "symmetry": "B1", "area_percent_of_strongest": "<1", "kinetic_energy_and_motion": "H 86%; bends BH₄ groups"}, {"frequency_cm-1": 1088, "symmetry": "A1", "area_percent_of_strongest": "<1", "kinetic_energy_and_motion": "H 86%; bends BH₄ groups"}, {"frequency_cm-1": 1088, "symmetry": "B2", "area_percent_of_strongest": "<1", "kinetic_energy_and_motion": "H 86%; bends BH₄ groups"}, {"frequency_cm-1": 1148, "symmetry": "B1", "area_percent_of_strongest": "<1", "kinetic_energy_and_motion": "H 85%; bends BH₄ groups"}, {"frequency_cm-1": 1148, "symmetry": "B2", "area_percent_of_strongest": "<1", "kinetic_energy_and_motion": "H 85%, B 15%; bends BH₄ groups"}, {"frequency_cm-1": 1153, "symmetry": "A2", "area_percent_of_strongest": "<1", "kinetic_energy_and_motion": "H 85%; bends BH₄ groups"}, {"frequency_cm-1": 1153, "symmetry": "A1", "area_percent_of_strongest": "<1", "kinetic_energy_and_motion": "H 85%, B 15%; bends BH₄ groups"}, {"frequency_cm-1": 1155, "symmetry": "A1", "area_percent_of_strongest": "<1", "kinetic_energy_and_motion": "H 84%, B 15%; bends BH₄ groups"}, {"frequency_cm-1": 1155, "symmetry": "A2", "area_percent_of_strongest": "<1", "kinetic_energy_and_motion": "H 85%; bends BH₄ groups"}, {"frequency_cm-1": 1161, "symmetry": "B1", "area_percent_of_strongest": "<1", "kinetic_energy_and_motion": "H 85%, B 15%; bends BH₄ groups"}, {"frequency_cm-1": 1162, "symmetry": "B2", "area_percent_of_strongest": "<1", "kinetic_energy_and_motion": "H 85%; bends BH₄ groups"}, {"frequency_cm-1": 1170, "symmetry": "A2", "area_percent_of_strongest": "<1", "kinetic_energy_and_motion": "H 85%; bends BH₄ groups"}, {"frequency_cm-1": 1172, "symmetry": "B1", "area_percent_of_strongest": "<1", "kinetic_energy_and_motion": "H 85%; bends BH₄ groups"}, {"frequency_cm-1": 1186, "symmetry": "A1", "area_percent_of_strongest": "<1", "kinetic_energy_and_motion": "H 86%; bends BH₄ groups"}, {"frequency_cm-1": 1196, "symmetry": "B2", "area_percent_of_strongest": "<1", "kinetic_energy_and_motion": "H 87%; bends BH₄ groups"}, {"frequency_cm-1": 1214, "symmetry": "B1", "area_percent_of_strongest": "<1", "kinetic_energy_and_motion": "H 99%; bends BH₄ groups"}, {"frequency_cm-1": 1214, "symmetry": "A2", "area_percent_of_strongest": 3, "kinetic_energy_and_motion": "H 99%; bends BH₄ groups"}, {"frequency_cm-1": 1223, "symmetry": "A1", "area_percent_of_strongest": 2, "kinetic_energy_and_motion": "H 99%; bends BH₄ groups"}, {"frequency_cm-1": 1223, "symmetry": "B2", "area_percent_of_strongest": "<1", "kinetic_energy_and_motion": "H 99%; bends BH₄ groups"}, {"frequency_cm-1": 1231, "symmetry": "B2", "area_percent_of_strongest": "<1", "kinetic_energy_and_motion": "H 100%; bends BH₄ groups"}, {"frequency_cm-1": 1232, "symmetry": "A1", "area_percent_of_strongest": 1, "kinetic_energy_and_motion": "H 100%; bends BH₄ groups"}, {"frequency_cm-1": 1269, "symmetry": "A1", "area_percent_of_strongest": "<1", "kinetic_energy_and_motion": "B 74%, O 25%; stretches B–O antisymmetrically"}, {"frequency_cm-1": 1277, "symmetry": "B1", "area_percent_of_strongest": "<1", "kinetic_energy_and_motion": "B 73%, O 25%; stretches B–O antisymmetrically"}, {"frequency_cm-1": 1278, "symmetry": "A2", "area_percent_of_strongest": "<1", "kinetic_energy_and_motion": "B 74%, O 26%; stretches B–O antisymmetrically"}, {"frequency_cm-1": 1295, "symmetry": "B2", "area_percent_of_strongest": "<1", "kinetic_energy_and_motion": "B 73%, O 26%; stretches B–O antisymmetrically"}, {"frequency_cm-1": 1329, "symmetry": "A2", "area_percent_of_strongest": "<1", "kinetic_energy_and_motion": "H 99%; bends BH₄ groups"}, {"frequency_cm-1": 1331, "symmetry": "B1", "area_percent_of_strongest": "<1", "kinetic_energy_and_motion": "H 99%; bends BH₄ groups"}, {"frequency_cm-1": 1334, "symmetry": "B1", "area_percent_of_strongest": "<1", "kinetic_energy_and_motion": "H 99%; bends BH₄ groups"}, {"frequency_cm-1": 1336, "symmetry": "A2", "area_percent_of_strongest": 6, "kinetic_energy_and_motion": "H 99%; bends BH₄ groups"}, {"frequency_cm-1": 1339, "symmetry": "A1", "area_percent_of_strongest": 8, "kinetic_energy_and_motion": "H 100%; bends BH₄ groups"}, {"frequency_cm-1": 1339, "symmetry": "B2", "area_percent_of_strongest": "<1", "kinetic_energy_and_motion": "H 100%; bends BH₄ groups"}, {"frequency_cm-1": 2362, "symmetry": "A1", "area_percent_of_strongest": 6, "kinetic_energy_and_motion": "H 97%; stretches B–H"}, {"frequency_cm-1": 2363, "symmetry": "B1", "area_percent_of_strongest": 1, "kinetic_energy_and_motion": "H 98%; stretches B–H"}, {"frequency_cm-1": 2363, "symmetry": "A2", "area_percent_of_strongest": "<1", "kinetic_energy_and_motion": "H 98%; stretches B–H"}, {"frequency_cm-1": 2364, "symmetry": "B2", "area_percent_of_strongest": "<1", "kinetic_energy_and_motion": "H 96%; stretches B–H"}, {"frequency_cm-1": 2372, "symmetry": "B2", "area_percent_of_strongest": "<1", "kinetic_energy_and_motion": "H 98%; stretches B–H"}, {"frequency_cm-1": 2374, "symmetry": "A1", "area_percent_of_strongest": 100, "kinetic_energy_and_motion": "H 97%; stretches B–H"}, {"frequency_cm-1": 2401, "symmetry": "A2", "area_percent_of_strongest": 3, "kinetic_energy_and_motion": "H 92%; stretches B–H antisymmetrically"}, {"frequency_cm-1": 2402, "symmetry": "B1", "area_percent_of_strongest": "<1", "kinetic_energy_and_motion": "H 92%; stretches B–H antisymmetrically"}, {"frequency_cm-1": 2406, "symmetry": "A1", "area_percent_of_strongest": 6, "kinetic_energy_and_motion": "H 92%; stretches B–H antisymmetrically"}, {"frequency_cm-1": 2412, "symmetry": "B2", "area_percent_of_strongest": 3, "kinetic_energy_and_motion": "H 92%; stretches B–H antisymmetrically"}, {"frequency_cm-1": 2422, "symmetry": "A1", "area_percent_of_strongest": 15, "kinetic_energy_and_motion": "H 94%; stretches B–H"}, {"frequency_cm-1": 2423, "symmetry": "B2", "area_percent_of_strongest": 5, "kinetic_energy_and_motion": "H 93%; stretches B–H"}, {"frequency_cm-1": 2446, "symmetry": "B1", "area_percent_of_strongest": 14, "kinetic_energy_and_motion": "H 91%; stretches B–H antisymmetrically"}, {"frequency_cm-1": 2447, "symmetry": "A2", "area_percent_of_strongest": "<1", "kinetic_energy_and_motion": "H 91%; stretches B–H antisymmetrically"}, {"frequency_cm-1": 2454, "symmetry": "A2", "area_percent_of_strongest": "<1", "kinetic_energy_and_motion": "H 91%; stretches B–H antisymmetrically"}, {"frequency_cm-1": 2455, "symmetry": "A1", "area_percent_of_strongest": 8, "kinetic_energy_and_motion": "H 90%; stretches B–H antisymmetrically"}, {"frequency_cm-1": 2455, "symmetry": "B1", "area_percent_of_strongest": 6, "kinetic_energy_and_motion": "H 91%; stretches B–H antisymmetrically"}, {"frequency_cm-1": 2457, "symmetry": "B2", "area_percent_of_strongest": 7, "kinetic_energy_and_motion": "H 92%; stretches B–H antisymmetrically"}, {"frequency_cm-1": 2461, "symmetry": "A1", "area_percent_of_strongest": 24, "kinetic_energy_and_motion": "H 92%; stretches B–H antisymmetrically"}, {"frequency_cm-1": 2471, "symmetry": "B2", "area_percent_of_strongest": 1, "kinetic_energy_and_motion": "H 90%; stretches B–H antisymmetrically"}, {"frequency_cm-1": 2473, "symmetry": "A2", "area_percent_of_strongest": "<1", "kinetic_energy_and_motion": "H 91%; stretches B–H antisymmetrically"}, {"frequency_cm-1": 2475, "symmetry": "B1", "area_percent_of_strongest": 3, "kinetic_energy_and_motion": "H 91%; stretches B–H antisymmetrically"}, {"frequency_cm-1": 2491, "symmetry": "A1", "area_percent_of_strongest": 8, "kinetic_energy_and_motion": "H 91%; stretches B–H antisymmetrically"}, {"frequency_cm-1": 2495, "symmetry": "B2", "area_percent_of_strongest": 5, "kinetic_energy_and_motion": "H 91%; stretches B–H antisymmetrically"}], "optical_modes_by_where_symmetry_allows_them": {"Raman": "30A2", "Raman and infrared": "35A1 + 29B1 + 35B2"}, "mean_electronic_permittivity": 2.85}, "ground_state": {"method": "r²SCAN", "program": "dft", "energy_above_hull_meV_per_atom": 0, "magnetic_order": "none"}, "notes_on_the_results": {"notes": ["In the vibration at 2374 cm⁻¹, with the largest move of an atom taken as 0.1 Å, the first-order changes of length include +0.02 to +0.11 Å for B–H (1.21 to 1.23 Å long) and −0.02 to 0.00 Å for Ca–H (2.37 to 2.69 Å long, and changing most at 2.48).", "For the three strongest lines, the sites with at least 15% of the kinetic energy are: H1 (38%) and H5 (35%) in the A1 line at 2374 cm⁻¹; H7 (47%) and H4 (18%) in the A1 line at 2461 cm⁻¹; H3 (40%) and H2 (34%) in the A1 line at 2422 cm⁻¹. An element's sites are numbered in the structure's order."]}, "run_times": {"this_property": ["r²SCAN DFPT Γ-point phonons, permittivity and Born charges with their ground state (44 atoms, 32 k-points, further k-points of its own for the field's response): 98 s on 16 vCPUs (AMD EPYC).", "r²SCAN DFPT Raman tensors and χ⁽²⁾ with their ground state (44 atoms, 18 k-points, 32-point k-mesh for the density and further k-points of its own for the field's response): 79 s on 16 vCPUs (AMD EPYC).", "Together these used 47 vCPU-minutes."]}}